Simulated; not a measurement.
{"formula": "CdGaON", "space_group": "Pca2_1", "property": "Raman spectrum", "method": {"name": "harmonic modes at Γ, from force constants, Born charges and Raman tensors by perturbation theory in r²SCAN, with Placzek's formula for a powder's areas at 532 nm and 300 K, off resonance", "program": "The DFT code, with our own scripts for the modes, their symmetries and their areas", "known_error": "In our tests on 40 insulators, half of 110 measured Raman lines were met within 1.4%, and nine in ten within 7%; the line of largest area was the one that is measured strongest in 8 of 10 crystals (whose spectra we took from memory), and no efficiency was set against a measured one."}, "notes": ["Strongest means of largest area. Widths aren't calculated, and a narrow line may stand taller.", "Only a few kinds of bond are examined in naming a mode's motion, so it may also stretch others.", "Polar modes are given at their transverse frequencies, with only the Raman area that is scattered within about 15 cm⁻¹ of those. Their longitudinal and oblique waves scatter at other frequencies, and are left out of the lines, the total and the shares.", "Stability away from Γ wasn't calculated.", "The remaining notes are on the crystal's structure and ground state.", "The gap of an oxide of Zn, Cd, In or tetravalent Sn in r²SCAN is often half the real one."], "caution": "Some of these results are doubtful; see the notes after them.", "values": {"lines_allowed_by_symmetry": 45, "strongest_line_cm-1": 570, "strongest_line_percent_of_area": 32, "strongest_line_efficiency_1e-9_per_cm_per_sr": 970, "total_efficiency_1e-9_per_cm_per_sr": 3000, "lines": [{"frequency_cm-1": 73, "symmetry": "B1", "area_percent_of_strongest": "<1", "kinetic_energy_and_motion": "Cd 72%, Ga 18%"}, {"frequency_cm-1": 82, "symmetry": "A1", "area_percent_of_strongest": 16, "kinetic_energy_and_motion": "Cd 82%"}, {"frequency_cm-1": 84, "symmetry": "A2", "area_percent_of_strongest": "<1", "kinetic_energy_and_motion": "Cd 83%"}, {"frequency_cm-1": 92, "symmetry": "B2", "area_percent_of_strongest": 2, "kinetic_energy_and_motion": "Cd 93%"}, {"frequency_cm-1": 100, "symmetry": "A2", "area_percent_of_strongest": "<1", "kinetic_energy_and_motion": "Cd 89%"}, {"frequency_cm-1": 105, "symmetry": "A1", "area_percent_of_strongest": 8, "kinetic_energy_and_motion": "Cd 60%, Ga 33%"}, {"frequency_cm-1": 111, "symmetry": "A2", "area_percent_of_strongest": "<1", "kinetic_energy_and_motion": "Cd 80%, Ga 16%"}, {"frequency_cm-1": 127, "symmetry": "B1", "area_percent_of_strongest": 1, "kinetic_energy_and_motion": "Cd 79%, Ga 17%"}, {"frequency_cm-1": 128, "symmetry": "B2", "area_percent_of_strongest": "<1", "kinetic_energy_and_motion": "Cd 93%"}, {"frequency_cm-1": 132, "symmetry": "A1", "area_percent_of_strongest": 20, "kinetic_energy_and_motion": "Cd 63%, Ga 29%"}, {"frequency_cm-1": 135, "symmetry": "B1", "area_percent_of_strongest": 2, "kinetic_energy_and_motion": "Cd 54%, Ga 40%"}, {"frequency_cm-1": 183, "symmetry": "A1", "area_percent_of_strongest": 17, "kinetic_energy_and_motion": "Ga 73%, Cd 18%"}, {"frequency_cm-1": 197, "symmetry": "B2", "area_percent_of_strongest": "<1", "kinetic_energy_and_motion": "Ga 61%, Cd 29%"}, {"frequency_cm-1": 204, "symmetry": "A2", "area_percent_of_strongest": 1, "kinetic_energy_and_motion": "Ga 85%"}, {"frequency_cm-1": 213, "symmetry": "B2", "area_percent_of_strongest": "<1", "kinetic_energy_and_motion": "Ga 76%, Cd 17%"}, {"frequency_cm-1": 221, "symmetry": "A2", "area_percent_of_strongest": "<1", "kinetic_energy_and_motion": "Ga 71%, Cd 23%"}, {"frequency_cm-1": 223, "symmetry": "B1", "area_percent_of_strongest": "<1", "kinetic_energy_and_motion": "Ga 69%, Cd 26%"}, {"frequency_cm-1": 229, "symmetry": "A1", "area_percent_of_strongest": 37, "kinetic_energy_and_motion": "Ga 83%"}, {"frequency_cm-1": 276, "symmetry": "A2", "area_percent_of_strongest": "<1", "kinetic_energy_and_motion": "Ga 86%"}, {"frequency_cm-1": 284, "symmetry": "B2", "area_percent_of_strongest": "<1", "kinetic_energy_and_motion": "Ga 89%"}, {"frequency_cm-1": 297, "symmetry": "A1", "area_percent_of_strongest": 1, "kinetic_energy_and_motion": "O 89%"}, {"frequency_cm-1": 306, "symmetry": "B1", "area_percent_of_strongest": "<1", "kinetic_energy_and_motion": "Ga 90%"}, {"frequency_cm-1": 322, "symmetry": "A2", "area_percent_of_strongest": "<1", "kinetic_energy_and_motion": "O 91%"}, {"frequency_cm-1": 327, "symmetry": "B2", "area_percent_of_strongest": 1, "kinetic_energy_and_motion": "O 92%"}, {"frequency_cm-1": 349, "symmetry": "B1", "area_percent_of_strongest": "<1", "kinetic_energy_and_motion": "O 92%"}, {"frequency_cm-1": 373, "symmetry": "A1", "area_percent_of_strongest": 5, "kinetic_energy_and_motion": "O 90%"}, {"frequency_cm-1": 373, "symmetry": "B1", "area_percent_of_strongest": 2, "kinetic_energy_and_motion": "O 92%"}, {"frequency_cm-1": 399, "symmetry": "A2", "area_percent_of_strongest": 2, "kinetic_energy_and_motion": "O 93%"}, {"frequency_cm-1": 418, "symmetry": "B2", "area_percent_of_strongest": 1, "kinetic_energy_and_motion": "O 90%"}, {"frequency_cm-1": 472, "symmetry": "B2", "area_percent_of_strongest": "<1", "kinetic_energy_and_motion": "O 61%, N 23%, Ga 16%; stretches Ga–O"}, {"frequency_cm-1": 478, "symmetry": "B1", "area_percent_of_strongest": 2, "kinetic_energy_and_motion": "N 53%, O 33%"}, {"frequency_cm-1": 482, "symmetry": "A2", "area_percent_of_strongest": 6, "kinetic_energy_and_motion": "N 51%, O 38%"}, {"frequency_cm-1": 491, "symmetry": "A1", "area_percent_of_strongest": 7, "kinetic_energy_and_motion": "N 80%"}, {"frequency_cm-1": 539, "symmetry": "A2", "area_percent_of_strongest": 2, "kinetic_energy_and_motion": "O 53%, N 43%"}, {"frequency_cm-1": 549, "symmetry": "B1", "area_percent_of_strongest": "<1", "kinetic_energy_and_motion": "O 58%, N 40%; stretches Ga–O"}, {"frequency_cm-1": 564, "symmetry": "B2", "area_percent_of_strongest": 2, "kinetic_energy_and_motion": "N 74%, O 23%"}, {"frequency_cm-1": 570, "symmetry": "A1", "area_percent_of_strongest": 100, "kinetic_energy_and_motion": "O 79%; stretches Ga–O"}, {"frequency_cm-1": 602, "symmetry": "A1", "area_percent_of_strongest": 25, "kinetic_energy_and_motion": "N 86%; stretches Ga–N"}, {"frequency_cm-1": 605, "symmetry": "B1", "area_percent_of_strongest": 16, "kinetic_energy_and_motion": "N 86%; stretches Ga–N"}, {"frequency_cm-1": 643, "symmetry": "A1", "area_percent_of_strongest": 16, "kinetic_energy_and_motion": "N 91%; stretches Ga–N"}, {"frequency_cm-1": 649, "symmetry": "B2", "area_percent_of_strongest": 5, "kinetic_energy_and_motion": "N 85%; stretches Ga–N"}, {"frequency_cm-1": 658, "symmetry": "A2", "area_percent_of_strongest": 3, "kinetic_energy_and_motion": "N 93%; stretches Ga–N"}, {"frequency_cm-1": 680, "symmetry": "A2", "area_percent_of_strongest": "<1", "kinetic_energy_and_motion": "N 93%; stretches Ga–N"}, {"frequency_cm-1": 698, "symmetry": "B2", "area_percent_of_strongest": 1, "kinetic_energy_and_motion": "N 94%; stretches Ga–N"}, {"frequency_cm-1": 700, "symmetry": "B1", "area_percent_of_strongest": 1, "kinetic_energy_and_motion": "N 98%; stretches Ga–N"}], "optical_modes_by_where_symmetry_allows_them": {"Raman": "12A2", "Raman and infrared": "11A1 + 11B1 + 11B2"}, "mean_electronic_permittivity": 5.7}, "structure": {"cell": {"a": 5.803, "b": 6.92, "c": 5.347}, "sites": [["Cd", "4a", 0.0711, 0.1448, 0], ["Ga", "4a", 0.0909, 0.6051, 0.0097], ["O", "4a", 0.0479, 0.1516, 0.4268], ["N", "4a", 0.1042, 0.5937, 0.3694]], "relaxed_in": "r²SCAN", "starting_structure": "a calculated one from the Open Quantum Materials Database"}, "ground_state": {"method": "r²SCAN", "program": "dft", "energy_above_hull_meV_per_atom": 51, "magnetic_order": "none"}, "notes_on_the_results": {"notes": ["In the vibration at 570 cm⁻¹, with the largest move of an atom taken as 0.1 Å, the first-order changes of length include +0.11 Å for Ga–O (1.92 Å long), −0.02 to +0.02 Å for Ga–N (1.92 to 1.93 Å long), −0.04 Å for Cd–N (2.19 Å long) and −0.08 to −0.02 Å for Cd–O (2.20 to 2.29 Å long, and changing most at 2.20).", "With a least direct gap of only 0.87 eV in r²SCAN, the Raman strengths are rough, and in our test a gap of 1.2 eV gave ZnO the wrong strongest line. They grow fast as a gap narrows, so any error in the gap shows in them, and a laser of 2.33 eV that is near the real gap, or above it, gives other strengths, by resonance."]}, "run_times": {"this_property": ["r²SCAN DFPT Γ-point phonons, permittivity and Born charges with their ground state (16 atoms, 120 k-points, 1,188-point k-mesh for the density and further k-points of its own for the field's response): 8.2 min on 16 vCPUs (AMD EPYC).", "r²SCAN DFPT Raman tensors and χ⁽²⁾ with their ground state (16 atoms, 80 k-points, 1,188-point k-mesh for the density and further k-points of its own for the field's response): 47 min on 16 vCPUs (Intel Xeon).", "Together these used 15 vCPU-hours."]}}